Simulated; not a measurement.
{"property": "formation energy and charge levels of a defect in a 2D semiconductor or insulator", "host": "monolayer PtS₂ (1T)", "formula": "PtS2", "defect": "an interstitial of Cr inside the layer", "symbol": "Cr_i", "series": ["Interstitials in monolayer PtS₂, with what is put in changing", "Monolayers with Cr as an interstitial, with the host changing"], "method": "Plane-wave PAW DFT in our DFT code, on a free-standing monolayer that repeats only in its plane, with no symmetry and no vibrations. r²SCAN+rVV10 made 128 rough relaxations in a cell of 36 sites at one k-point, from different sites, remade bonds, random moves and net spins, and from the lowest neutral shapes among 120 relaxations in a learned potential. The search had no starts from the learned potential PET-MAD. In 3,051 other cases its starts gave a neutral form over 0.1 eV (4% of a typical gap) below the other first starts' in 1.0%, and such a form of another defect in 2.4%. That test covered only neutral states. r²SCAN+rVV10 relaxed the lowest few at each charge in the main cell of 75 sites at Γ, and HSE06, which has no dispersion here, relaxed the lowest few of those, and each charge's shape at the next. r²SCAN+rVV10 also tried HSE06's lowest. rev-vdW-DF2 relaxed only r²SCAN+rVV10's lowest, or failing that HSE06's. Each of these three functionals has its own lattice, which is held. Forces were brought under 0.025 eV/Å. The charges from −2 to +2 were tried. The screened hybrid is a single point on HSE06's structure. It is r²SCAN with a share of exact exchange that follows the sheet's calculated screening, from 7% at short range to 100% at long range. Spin–orbit coupling is only in the values that name it, which are single points with any moment along the normal. Each listed charge's lowest state in the main cell was tested by our DFT code's search for lower electronic states. A charged cell is corrected to a lone defect by our own form of the dielectric-slab correction (after Komsa and others, Phys. Rev. X 4, 031044), with r²SCAN+rVV10's static polarisabilities and the far atoms' potentials.", "lab_check_and_known_error": "This kind missed its lab check for levels, sites and ionisation energies, and passed it for the type of doping. The levels were measured by tunnelling in Mo and W dichalcogenides on substrates, while these sheets are free, and are themselves uncertain by 0.1 to 0.35 eV. With spin–orbit shifts added, HSE06's one-electron levels missed 21 measured depths by 0.30 eV on average (14% of the gap, against a mark of 10%), mostly by being shallower, and ordered 87% of clearly different pairs rightly. Its charge transition levels missed 12 by 0.29 eV (15%), the screened hybrid's by 0.27 (14%), and both ordered only 55% rightly. HSE06 had the measured type of doping in 24 of 26 cases, and the site, shape or spin in 10 of 14, some of them measured on thicker crystals, and two hosts' ionisation energies missed by 3% on average. Before doubtful measurements were set aside those were 25 of 29, 10 of 15 and, for three hosts, 6%. No formation energy was checked against a measurement. In r²SCAN+rVV10, and mostly in Mo and W dichalcogenides, a cell about twice as large moved formation energies and levels by 0.02 eV on average (under 1% of the mean energy or gap), though a shallow carrier's can move by 0.2. In that functional VASP repeated 49 formation energies to 0.02 eV on average (0.7% of their mean size), and 99 levels to under 0.01 eV (0.3% of the gap). In 59 cases from across this kind, a search with three times the starts found an HSE06 state that was over 0.1 eV lower (4% of a typical gap) at 10 of 195 charges, by up to 0.85 eV, though at none in a Mo or W dichalcogenide.", "definitions": "A defect counts as named while its guests stay near their sites and no other atom leaves its own by most of a bond. Other defects of the same atoms, such as swaps, weren't searched in full. Charge transition levels are thermodynamic, between the lowest shapes and spins found at each charge, and include the weakly screened energy of charging a sheet in vacuum. Of the band gaps, only the screened hybrid's and G₀W₀'s have that energy too, so a level just beyond another method's edge (a negative depth) can be inside a free sheet's gap. The screened hybrid's depths can be a few tenths of an eV too large, as its gap is mostly wider than G₀W₀'s and lacks spin–orbit coupling. A substrate or a dielectric would narrow the gap, and make donors and acceptors shallower. A carrier spreads over the cell if its mean weight on the outer half of the atoms is over 60% of that on all. A charge that is only such a carrier isn't counted, and a method that doesn't hold a charge has no value for its levels. A defect that is positive at mid-gap acts as a donor, and one that is negative as an acceptor, while a neutral one may still be a deep trap. There two charges are given where a level lies within 0.1 eV, and a neutral defect's spread carrier counts as given up. The screening length is 2π times the in-plane polarisability. One-electron levels are Kohn–Sham eigenvalues above that method's valence band, aligned by the far atoms with no charge correction. They're among the ten bands on either side of the last filled one, less those that spread over the cell. Without spin or spin–orbit coupling each holds two electrons. HSE06's solid reservoirs have r²SCAN+rVV10's cells, which are scaled to its own minimum unless they hold layers, chains or molecules. In a limit that is rich in one of the host's elements, the monolayer sets the other's, and no further compound is considered. A method in which the monolayer is unstable against its elements has no such limits. Heights count from the bent sheet, and nearest atoms are in Å from the defect's middle, with z along the normal. Moments are Hirshfeld's. A small v is a vacancy.", "notes": ["HSE06 suits metals poorly, so its formation energies that rest on metallic Pt are less sure, though the levels don't rest on that. In HSE06, r²SCAN+rVV10 and rev-vdW-DF2 that metal has a cohesion of about 4.9, 6.1 and 5.9 eV an atom.", "The functionals differ over magnetic metals, and HSE06 suits them least, so formation energies from metallic Cr are less sure, though the levels don't rest on that. In HSE06, r²SCAN+rVV10 and rev-vdW-DF2 that metal has 3.2, 2.4 and 0.7 μB, and a cohesion of 2.8, 3.7 and 4.3 eV an atom.", "Cr_i(+1) is counted, in r²SCAN+rVV10 and the runs that start from it, with a net spin of 3 μB and another shape. There: One Pt lies 1.73 Å along the normal and 0.33 Å sideways from a site of Pt, with 3 S at 2.23, 2.30 and 2.33 Å and 1 Cr at 2.43 Å. From it, that site's other neighbours are 3 S at 3.50, 3.69 and 4.26 Å. One Cr lies 0.61 Å along the normal and 0.28 Å sideways from a site of Pt, with 5 S at 2.27, 2.31 (×2), 2.68 and 2.92 Å and 2 Pt at 2.43 and 3.25 Å. The sheet bends by 0.2 Å across the cell.", "Cr_i(+1) has another spin within 0.05 eV in HSE06, so its spin is undecided.", "Cr_i(0) has another spin within 0.05 eV in HSE06, so its spin is undecided.", "Cr_i(0) has opposed moments in HSE06, which favours them, so it may be a broken-symmetry stand-in for the true spin state. Its largest moment is 2.9 μB there, and 2.7 in r²SCAN+rVV10.", "Cr_i(-1) is counted, in r²SCAN+rVV10 and the runs that start from it, with a net spin of 5 μB.", "Cr_i(-1) has another spin within 0.05 eV in HSE06, so its spin is undecided.", "Cr_i(-1) has opposed moments in HSE06, which favours them, so it may be a broken-symmetry stand-in for the true spin state. Its largest moment is 3.5 μB there, and 3.3 in r²SCAN+rVV10.", "In HSE06 the level to the charge +2 lies well inside the valence band, and isn't listed.", "In HSE06 the level to the charge -2 lies well inside the conduction band, and isn't listed."], "host_values": {"lattice_constants_Å": {"HSE06": [3.525], "r²SCAN+rVV10": [3.524], "rev-vdW-DF2": [3.551]}, "bonds_in_HSE06_Å": {"Pt–S": [2.38]}, "band_gap_eV": {"HSE06": 2.69, "screened hybrid": 3.16, "r²SCAN+rVV10": 2.06, "rev-vdW-DF2": 1.76, "r²SCAN+rVV10 with spin–orbit coupling": 2.02, "G₀W₀ from r²SCAN, on HSE06's structure": 3.03}, "valence_band_from_the_vacuum_eV": {"HSE06": -7.02, "screened hybrid": -7.26, "r²SCAN+rVV10": -6.68, "rev-vdW-DF2": -6.56, "r²SCAN+rVV10 with spin–orbit coupling": -6.6}, "static_screening_length_in_r²SCAN+rVV10_Å": 37.1, "carriers_trapped_by_the_perfect_sheet": {"about": "In the same cells and methods, the sheet with no defect was searched for a pair of holes or of electrons that traps itself, from joined atoms and broken bonds, and in HSE06 for a single carrier, from a few distortions. A positive depth means that they are lower trapped than in the band, and a negative one that the state is metastable. No barrier to trapping was calculated, and none of this was checked against a measurement.", "states": [{"carriers": "an electron", "structure_in_HSE06": "No bond is made or broken. The largest moment is 0.37 μB, on Pt.", "transition": "(0/-1)", "below_the_conduction_band_eV": {"HSE06": -0.29, "screened hybrid": 0.0}}, {"carriers": "a hole", "structure_in_HSE06": "No bond is made or broken. The largest moment is 0.27 μB, on S.", "transition": "(+1/0)", "above_the_valence_band_eV": {"HSE06": -0.38}}]}, "formation_energy_eV_per_formula_unit": {"HSE06": -1.43, "r²SCAN+rVV10": -1.1, "rev-vdW-DF2": -0.99}}, "formation_energy_when_neutral_eV": {"from bcc Cr": {"HSE06": 0.96, "r²SCAN+rVV10": 0.96, "rev-vdW-DF2": 1.3}}, "energy_released_as_the_free_neutral_atom_joins_the_sheet_eV": {"HSE06": 1.84, "r²SCAN+rVV10": 2.79, "rev-vdW-DF2": 3.03}, "charge_with_the_Fermi_level_at_mid_gap": {"HSE06": "0", "screened hybrid": "0", "r²SCAN+rVV10": "0", "rev-vdW-DF2": "0"}, "charges_stable_within_the_gap": {"HSE06": [1, 0, -1], "screened hybrid": [1, 0, -1]}, "charge_transition_levels": [{"transition": "(+1/0)", "caution": "Some of these results are doubtful; see the notes after them.", "from_the_vacuum_eV": {"HSE06": -6.34, "screened hybrid": -6.35, "r²SCAN+rVV10": -6.25, "rev-vdW-DF2": -6.32, "r²SCAN+rVV10 with spin–orbit coupling": -6.25}, "above_the_valence_band_eV": {"HSE06": 0.68, "screened hybrid": 0.91, "r²SCAN+rVV10": 0.43, "rev-vdW-DF2": 0.24, "r²SCAN+rVV10 with spin–orbit coupling": 0.35}, "below_the_conduction_band_eV": {"HSE06": 2.01, "screened hybrid": 2.25, "r²SCAN+rVV10": 1.64, "rev-vdW-DF2": 1.52, "r²SCAN+rVV10 with spin–orbit coupling": 1.66}, "notes_on_the_results": {"caution": ["At the charge +1, r²SCAN+rVV10 has another shape or spin than HSE06, and rev-vdW-DF2 starts from that."]}}, {"transition": "(0/-1)", "caution": "Some of these results are doubtful; see the notes after them.", "from_the_vacuum_eV": {"HSE06": -4.84, "screened hybrid": -4.73, "r²SCAN+rVV10": -4.6, "rev-vdW-DF2": -4.53, "r²SCAN+rVV10 with spin–orbit coupling": -4.62}, "above_the_valence_band_eV": {"HSE06": 2.17, "screened hybrid": 2.53, "r²SCAN+rVV10": 2.08, "rev-vdW-DF2": 2.03, "r²SCAN+rVV10 with spin–orbit coupling": 1.98}, "below_the_conduction_band_eV": {"HSE06": 0.51, "screened hybrid": 0.63, "r²SCAN+rVV10": -0.02, "rev-vdW-DF2": -0.27, "r²SCAN+rVV10 with spin–orbit coupling": 0.03}, "notes_on_the_results": {"caution": ["At the charge -1, r²SCAN+rVV10 has another shape or spin than HSE06, and rev-vdW-DF2 starts from that. At the charge -1 the same atoms were 0.4 eV lower as another defect, in HSE06, which isn't counted."]}}], "agreement_of_the_methods": "HSE06, r²SCAN+rVV10 and rev-vdW-DF2 agree on the sign of the formation energy from the elements, and span 0.34 eV, or 26% of the largest. HSE06, screened hybrid, r²SCAN+rVV10 and rev-vdW-DF2 agree on its charge at mid-gap. From the vacuum, the 4 functionals' (+1/0) levels span 0.10 eV, or 4% of HSE06's gap. From the vacuum, the 4 functionals' (0/-1) levels span 0.31 eV, or 12% of HSE06's gap.", "states": [{"charge": 1, "method": "HSE06", "net_spin_μB": 5, "structure": "One Pt lies 2.12 Å along the normal and 0.13 Å sideways from a site of Pt, with 3 S at 2.28 and 2.35 (×2) Å and 1 Cr at 2.54 Å. From it, that site's other neighbours are 3 S at 3.97 (×2) and 4.26 Å. One Cr lies 0.40 Å along the normal and 0.15 Å sideways from a site of Pt, with 5 S at 2.29, 2.33 (×2) and 2.72 (×2) Å and 1 Pt at 2.54 Å.", "largest_moments_μB": ["Cr 2.94", "Pt 0.99", "S 0.26", "S 0.21", "S 0.21"], "Bader_charges_e": ["Pt +0.19", "Cr +1.40"], "one_electron_levels_in_the_gap_eV": {"HSE06": ["0.18: up, filled, 62% on S, 36% on Pt", "0.24: up, filled, 62% on S, 35% on Pt", "2.35: up, empty, 46% on S, 27% on Cr, 27% on Pt", "2.48: up, empty, 44% on S, 36% on Pt, 20% on Cr", "2.58: up, empty, 48% on S, 31% on Cr, 21% on Pt", "1.57 (×2): down, empty, 51% on Pt, 47% on S", "2.55: down, empty, 54% on S, 45% on Pt", "2.63: down, empty, 57% on S, 37% on Pt, 6% on Cr", "2.67: down, empty, 57% on S, 37% on Pt, 5% on Cr"], "r²SCAN+rVV10 with spin–orbit coupling": ["0.15 (×2): filled", "0.31: filled", "0.83: empty", "0.86: empty", "1.60: empty", "1.83: empty", "1.87 (×2): empty", "1.94 (×2): empty"]}, "charge_correction_eV": 0.84, "nearest_atoms": ["Pt -0.12 0.07 -2.17", "Cr 0.12 -0.07 0.36", "S -2.02 1.17 -1.54", "S 1.88 -1.08 1.42", "S -1.81 -1.02 1.26", "S -0.02 2.08 1.26", "S 0.02 -2.15 -1.39", "S 1.87 1.06 -1.39", "Pt 1.77 -3.02 0.02", "Pt 3.51 -0.02 0.02", "Pt 1.73 3.04 -0.04", "Pt -1.77 -3.02 -0.04", "Pt -3.52 0.01 -0.08", "Pt -1.77 3.04 -0.08"], "next_states_found": [{"higher_by_eV": {"HSE06": 0.0}, "net_spin_μB": 3, "structure": "One Pt lies 1.72 Å along the normal and 0.35 Å sideways from a site of Pt, with 3 S at 2.24, 2.30 and 2.32 Å and 1 Cr at 2.45 Å. From it, that site's other neighbours are 3 S at 3.48, 3.72 and 4.25 Å. One Cr lies 0.64 Å along the normal and 0.26 Å sideways from a site of Pt, with 4 S at 2.28, 2.33 (×2) and 2.68 Å and 2 Pt at 2.45 and 3.28 Å. The sheet bends by 0.2 Å across the cell."}, {"higher_by_eV": {"HSE06": 0.11}, "net_spin_μB": 3, "structure": "One Pt lies 2.10 Å along the normal and 0.24 Å sideways from a site of Pt, with 3 S at 2.24, 2.32 and 2.41 Å and 1 Cr at 2.55 Å. From it, that site's other neighbours are 3 S at 3.81, 3.95 and 4.39 Å. One Cr lies 0.39 Å along the normal and 0.26 Å sideways from a site of Pt, with 5 S at 2.28, 2.34, 2.37, 2.54 and 2.72 Å and 2 Pt at 2.55 and 3.28 Å."}]}, {"charge": 0, "method": "HSE06", "net_spin_μB": 2, "structure": "One Pt lies 1.86 Å along the normal and 0.42 Å sideways from a site of Pt, with 3 S at 2.25, 2.32 and 2.47 Å and 1 Cr at 2.43 Å. From it, that site's other neighbours are 3 S at 3.52, 3.81 and 4.32 Å. One Cr lies 0.46 Å along the normal and 0.27 Å sideways from a site of Pt, with 5 S at 2.29, 2.33, 2.36, 2.49 and 2.88 Å and 2 Pt at 2.43 and 3.28 Å.", "largest_moments_μB": ["Cr 2.89", "Pt -0.44", "S -0.12", "S -0.06", "S -0.06", "S -0.05"], "Bader_charges_e": ["Pt +0.06", "Cr +1.40"], "one_electron_levels_in_the_gap_eV": {"HSE06": ["0.01: up, filled, 70% on S, 27% on Pt", "0.04: up, filled, 73% on S, 24% on Pt", "0.22: up, filled, 63% on S, 21% on Cr, 17% on Pt", "0.62: up, filled, 58% on S, 41% on Pt", "1.92: up, empty, 50% on Pt, 45% on S, 5% on Cr", "2.67: up, empty, 41% on S, 30% on Cr, 29% on Pt", "0.54: down, filled, 59% on S, 40% on Pt", "0.69: down, filled, 55% on S, 43% on Pt"], "r²SCAN+rVV10 with spin–orbit coupling": ["0.02: filled", "0.14: filled", "0.44: filled", "0.51 (×2): filled", "0.68: filled", "1.25: empty", "1.87: empty", "1.96 (×2): empty"]}, "nearest_atoms": ["Pt -0.18 0.28 -1.91", "Cr 0.18 -0.28 0.42", "S -2.27 1.07 -1.68", "S 1.95 -1.24 1.53", "S 2.00 0.94 -1.45", "S -1.86 -1.09 1.22", "S 0.00 -2.09 -1.27", "S -0.06 1.94 1.18", "Pt 1.76 -3.13 0.07", "Pt 3.52 -0.14 0.06", "Pt -1.80 -3.11 -0.03", "Pt 1.73 2.90 -0.07", "Pt -1.83 2.90 -0.15", "Pt -3.60 -0.10 -0.10"], "next_states_found": [{"higher_by_eV": {"HSE06": 0.02}, "net_spin_μB": 4, "structure": "One Pt lies 1.87 Å along the normal and 0.41 Å sideways from a site of Pt, with 3 S at 2.25, 2.33 and 2.47 Å and 1 Cr at 2.41 Å. From it, that site's other neighbours are 3 S at 3.55, 3.80 and 4.31 Å. One Cr lies 0.44 Å along the normal and 0.24 Å sideways from a site of Pt, with 5 S at 2.31, 2.34 (×2), 2.52 and 2.84 Å and 1 Pt at 2.41 Å."}, {"higher_by_eV": {"HSE06": 0.21}, "net_spin_μB": 4, "structure": "One Pt lies 1.39 Å along the normal and 0.32 Å sideways from a site of Pt, with 3 S at 2.24 (×2) and 2.27 Å and 1 Cr at 2.67 Å. From it, that site's other neighbours are 3 S at 3.27 and 3.86 (×2) Å. One Cr lies 1.21 Å along the normal and 0.24 Å sideways from a site of Pt, with 3 S at 2.33 (×2) and 2.38 Å and 1 Pt at 2.67 Å."}]}, {"charge": -1, "method": "HSE06", "net_spin_μB": 3, "structure": "One Pt lies 1.66 Å along the normal and 0.40 Å sideways from a site of Pt, with 3 S at 2.25 (×2) and 2.40 Å and 1 Cr at 2.59 Å. From it, that site's other neighbours are 3 S at 3.42 and 4.02 (×2) Å. One Cr lies 0.82 Å along the normal and 0.25 Å sideways from a site of Pt, with 4 S at 2.34 (×2), 2.41 and 2.55 Å and 1 Pt at 2.59 Å.", "largest_moments_μB": ["Cr 3.51", "Pt -0.37", "S -0.09"], "Bader_charges_e": ["Pt +0.05", "Cr +1.23"], "one_electron_levels_in_the_gap_eV": {"HSE06": ["0.10 (×2): up, filled, 57% on S, 24% on Pt, 19% on Cr", "0.27: up, filled, 62% on S, 33% on Pt, 5% on Cr", "0.55: up, filled, 50% on S, 26% on Cr, 24% on Pt", "0.62: up, filled, 52% on S, 32% on Pt, 16% on Cr", "1.03: up, filled, 47% on S, 30% on Cr, 23% on Pt", "1.12: up, filled, 44% on Cr, 31% on S, 26% on Pt", "2.33: up, empty, 50% on Pt, 45% on S, 5% on Cr", "0.19: down, filled, 61% on S, 38% on Pt", "0.24: down, filled, 67% on S, 32% on Pt", "0.72: down, filled, 58% on S, 41% on Pt", "1.15: down, filled, 51% on S, 48% on Pt"], "r²SCAN+rVV10 with spin–orbit coupling": ["0.11 (×2): filled", "0.16: filled", "0.20: filled", "0.39: filled", "0.43: filled", "0.59: filled", "0.70: filled", "1.07: filled", "1.25: filled", "1.36: filled", "1.63: empty"]}, "charge_correction_eV": 0.82, "nearest_atoms": ["Pt 0.28 0.16 1.66", "Cr -0.28 -0.16 -0.85", "S -1.74 -1.00 1.07", "S -0.17 2.36 1.49", "S 1.96 -1.33 1.49", "S 0.08 -2.40 -1.44", "S -2.04 1.27 -1.44", "S 1.76 1.02 -1.30", "Pt -1.76 -3.10 -0.11", "Pt -3.56 0.03 -0.11", "Pt 3.42 -0.09 0.04", "Pt 1.64 3.01 0.04", "S 3.40 1.96 1.25", "Pt -1.88 3.11 0.02", "Pt 1.75 -3.18 0.02"], "next_states_found": [{"higher_by_eV": {"HSE06": 0.04}, "net_spin_μB": 5, "structure": "One Pt lies 1.62 Å along the normal and 0.32 Å sideways from a site of Pt, with 3 S at 2.26 (×2) and 2.35 Å and 1 Cr at 2.60 Å. From it, that site's other neighbours are 3 S at 3.45 and 3.97 (×2) Å. One Cr lies 0.92 Å along the normal and 0.21 Å sideways from a site of Pt, with 4 S at 2.34 (×2), 2.37 and 2.76 Å and 1 Pt at 2.60 Å."}]}], "lowest_neutral_shapes_of_the_search": [{"method": "r²SCAN+rVV10, roughly, in the small cell", "above_the_lowest_eV": 0.0, "net_spin_μB": 2, "structure": "One Pt lies 1.82 Å along the normal and 0.41 Å sideways from a site of Pt, with 3 S at 2.23, 2.31 and 2.44 Å and 1 Cr at 2.43 Å. From it, that site's other neighbours are 3 S at 3.47, 3.78 and 4.31 Å. One Cr lies 0.48 Å along the normal and 0.33 Å sideways from a site of Pt, with 4 S at 2.26, 2.31, 2.35 and 2.49 Å and 2 Pt at 2.43 and 3.21 Å."}, {"method": "r²SCAN+rVV10, roughly, in the small cell", "above_the_lowest_eV": 0.01, "net_spin_μB": 2, "structure": "One Pt lies 1.90 Å along the normal and 0.37 Å sideways from a site of Pt, with 3 S at 2.22, 2.35 and 2.40 Å and 1 Cr at 2.44 Å. From it, that site's other neighbours are 3 S at 3.60, 3.71 and 4.39 Å. One Cr lies 0.42 Å along the normal and 0.34 Å sideways from a site of Pt, with 5 S at 2.27, 2.34 (×2), 2.53 and 2.66 Å and 3 Pt at 2.44, 3.23 and 3.27 Å."}, {"method": "r²SCAN+rVV10, roughly, in the small cell", "above_the_lowest_eV": 0.11, "net_spin_μB": 2, "structure": "One Pt lies 1.81 Å along the normal and 0.46 Å sideways from a site of Pt, with 3 S at 2.26 (×2) and 2.49 Å and 1 Cr at 2.42 Å. From it, that site's other neighbours are 3 S at 3.47, 4.03 and 4.07 Å. One Cr lies 0.51 Å along the normal and 0.19 Å sideways from a site of Pt, with 4 S at 2.27 (×2), 2.35 and 2.48 Å and 1 Pt at 2.42 Å."}, {"method": "r²SCAN+rVV10, roughly, in the small cell", "above_the_lowest_eV": 0.7, "net_spin_μB": 6, "structure": "One Pt lies 1.74 Å along the normal and 0.05 Å sideways from a site of Pt, with 3 S at 2.27 Å and 1 Cr at 2.66 Å. From it, that site's other neighbours are 3 S at 3.72, 3.90 and 3.98 Å. One Cr lies 0.91 Å along the normal and 0.18 Å sideways from a site of Pt, with 3 S at 2.30 (×2) and 2.32 Å and 1 Pt at 2.66 Å."}], "run_times": ["r²SCAN+rVV10 single point in our DFT code (36 atoms): 13 s on 4 vCPUs (AMD EPYC).", "r²SCAN+rVV10 rough relaxations of the search, up to eight in turn, in our DFT code, 24 runs (37 atoms): 82 to 1,648 s each on 4 vCPUs (AMD EPYC 9755).", "relaxations with a learned potential, and not DFT (37 atoms): 7 s on one shared H100.", "r²SCAN+rVV10 single point in our DFT code, 7 runs (75 to 76 atoms): 23 to 168 s each on 16 vCPUs (AMD EPYC, AMD EPYC 9755).", "r²SCAN+rVV10 relaxation in our DFT code, 20 runs (76 atoms): 145 to 635 s each on 16 vCPUs (AMD EPYC 9755, Intel Xeon 6975P-C).", "HSE06 single point in our DFT code (75 atoms): 12 s on one H200.", "HSE06 relaxation in our DFT code, 28 runs (76 atoms): 13 to 29 s each on one H100.", "HSE06 search for a lower electronic state in our DFT code, 7 runs (76 atoms): 24 to 46 s each on one H100.", "r²SCAN+rVV10 search for a lower electronic state in our DFT code, 6 runs (76 atoms): 258 to 402 s each on 16 vCPUs (AMD EPYC 9755).", "screened hybrid single point in our DFT code (75 atoms): 20 s on one H200.", "screened hybrid single point with a search for a lower electronic state in our DFT code, 5 runs (76 atoms): 57 to 76 s each on one H100.", "rev-vdW-DF2 single point in our DFT code (75 atoms): 12 s on 16 vCPUs (AMD EPYC).", "rev-vdW-DF2 relaxation with a search for a lower electronic state in our DFT code, 5 runs (76 atoms): 181 to 252 s each on 16 vCPUs (AMD EPYC 9755).", "r²SCAN+rVV10 spin–orbit single point in our DFT code (75 atoms): 12 s on one H200.", "r²SCAN+rVV10 spin–orbit single point with a search for a lower electronic state in our DFT code, 5 runs (76 atoms): 21 to 30 s each on one H100."]}